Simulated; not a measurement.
{"formula": "Cs3KHg2F9", "space_group": "P-3m1", "property": "magnetic ground state among collinear orders", "method": {"name": "r²SCAN", "program": "dft", "known_error": "On oxides and halides that come out as metals without a U in our tests, it told rightly whether a magnet has a net moment or is an antiferromagnet in 25 of 44, and gave moments to 32 of 38 that have no magnetic order. Its competing phases and elements may have used any of our builds. Put on one zero, their energies agreed within 0.13 meV per atom in nine of ten, but about one magnetic run in fifty ended in another state."}, "notes": ["The moments are spins alone, and a site's is that within a sphere whose radius is about 0.4 of its atom's shortest bond.", "A label such as F1 counts that element's sites, in the structure's order.", "The values with spin–orbit coupling rest on a further run, with no atom moved and the spins started along c. All the others leave it out.", "Without a U, r²SCAN can turn an insulating oxide or halide with moments into a metal.", "r²SCAN can give a metal moments that are too large, or that the real one lacks, and can choose the wrong order."], "caution": "Some of these results are doubtful; see the notes after them.", "structure": {"cell": {"a": 6.551, "c": 8.056}, "sites": [["Cs", "1a", 0, 0, 0], ["Cs", "2d", "1/3", "2/3", 0.3452], ["K", "1b", 0, 0, 0.5], ["Hg", "2d", "1/3", "2/3", 0.8446], ["F", "3e", 0.5, 0, 0], ["F", "6i", 0.1753, 0.8247, 0.689]], "relaxed_in": "r²SCAN", "starting_structure": "a calculated one from the Alexandria database"}, "values": {"magnetic_order": "ferromagnetic", "kind_of_order_is_decided_in_this_method": false, "net_moment_μB_per_formula_unit": 1.0, "magnetisation_T": 0.039, "site_moments_μB": {"Hg": 0.17, "F1": 0.1, "F2": 0.07}, "spin_polarisation_at_fermi_level_percent": -100, "whole_band_gap_of_the_insulating_spin_eV": 3.19, "with_spin_orbit": {"sizes_of_spin_moments_μB": {"Hg": 0.17}, "net_spin_moment_μB_per_formula_unit": 0.97}, "without_it_on_the_same_k_points": {"sizes_of_spin_moments_μB": {"Hg": 0.17}, "net_spin_moment_μB_per_formula_unit": 1.0}, "list_of_orders": [{"order": "spins opposed in all of the Hg–Hg pairs at 6.72 Å", "energy_meV_per_magnetic_atom": -0.2}, {"order": "parallel spins", "energy_meV_per_magnetic_atom": 0}, {"order": "no moments", "energy_meV_per_magnetic_atom": 41}]}, "ground_state": {"method": "r²SCAN", "program": "dft", "energy_above_hull_meV_per_atom": 8}, "notes_on_the_results": {"notes": ["By their coarse meshes of k-points, the list's energies can be several meV off.", "The polarisation is averaged over about 0.1 eV, and is negative since it favours the minority spin.", "The magnetic order is undecided, since the lowest states are too close to rank with confidence. One of them has opposed spins and no net moment, and the values are for another. The pairs that F bridges at over 140° are Hg–F–Hg at 4.54 Å (180°).", "This is the lowest state found from 13 collinear starts. The list's distances and energies, per Hg, are from rougher runs with fewer k-points, on the structure relaxed from parallel spins. With the full k-points, and relaxed only where that promised a gain, the best other state lies 0.5 meV per Hg higher.", "The Hg ions lie on a symmetry axis and, by a rough count from the net moment, may have their d level partly filled. Uniform strains that split it led to no clearly lower state, but no run started from a Jahn–Teller distortion that alternates from ion to ion. So r²SCAN could have missed a gap that needs such a distortion, or an order of the orbitals or charges.", "The ground state's Fermi level lies about 0.2 eV below a gap of about 2.8 eV, with 1 hole between them for every 15 atoms. It is a half-metal, with its gap in the majority spin."]}}